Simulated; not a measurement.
{"reaction": "BH3(NH2Me) → BH3 + MeNH2", "what": "Loss of NH2Me from trihydrido(methylamine)boron as a neutral molecule, in the gas", "ligands": {"NH2Me": "methylamine"}, "about": "Each species is calculated as one uncharged molecule in vacuum, in its lowest form found, whatever its form in a real solid, liquid or vapour. Molecules are chosen to fill series, and some have never been made.", "series": ["Loss of NH2Me from MH3(NH2Me) as a neutral molecule, in the gas", "Loss of L from BH3L as a neutral molecule, in the gas", "Loss of NH2Me from B(NH2Me)Z3 as a neutral molecule, in the gas"], "method": {"program": "The DFT code, in Gaussian basis sets, with all electrons and scalar relativity (X2C).", "structures": "Shapes, conformers and spins were searched with the learned potential OrbMol-v2. The lowest few of each spin were then relaxed in PBE0-D3(BJ), which also gave the harmonic vibrations. That used x2c-TZVPPall on C and H, and the energies' basis on other atoms.", "energies": "Single points on those structures, each with a search for lower electronic states, in x2c-TZVPPall (quadruple zeta from K on) with added diffuse functions, and with no counterpoise correction. Open shells are unrestricted, and so is a singlet where that lowers it. Each species has the spin that is lowest in ωB97M-V, which is the main method. ωB97M(2) is a double hybrid.", "CCSD(T)": "On restricted Hartree–Fock orbitals, in x2c-TZVPPall, plus MP2's change on going to x2c-QZVPPall with added diffuse functions. Hf to Hg instead have cc-pwCVTZ-PP and cc-pwCVQZ-PP, with core potentials. The valence is correlated, with any shells just under it, and the rest is frozen. It isn't extrapolated to a complete basis.", "thermal_terms": "An ideal gas at 1 bar, of rigid rotors with PBE0-D3(BJ)'s unscaled harmonic vibrations. The entropy of modes under about 100 cm⁻¹ is damped by Grimme's formula. Only one conformer counts, so entropies and free energies of floppy molecules are rough. All the methods share these terms, and the spin–orbit shift.", "charges_and_bond_orders": "Intrinsic charges and spin populations come from the DFT code's own form of intrinsic atomic orbitals, and bond orders are Wiberg–Mayer indices in similar orbitals.", "spin_orbit_coupling": "Only degenerate radicals' first-order lowering is counted, from their PBE0 orbitals, or for a free atom from the DFT code's built-in PBE atom."}, "check_against_measurements": "On 25 measured binding enthalpies of neutral ligands (mostly CO on transition metals, and amines and ethers on group 13), ωB97M-V is off by a mean of 13 kJ/mol (12%), and misses the marks that were set beforehand. Its changes between like molecules are 52% off, and 23 of the 27 clear ones have the right sign. The other methods' mean errors are PBE0-D3(BJ) 14% (a miss), r²SCAN-D4 17% (a miss), ωB97M(2) 27% (a miss), CCSD(T) 9.9% on 18. CCSD(T)'s leaves out 2 cases with a free Cu atom or opposed spins, withheld by a rule made after this check showed that such values can be far off.", "check_of_the_search": "Of 139 random reactions that were searched again, with 2.5 times the effort and other random starts, 0 of 263 species and 2 of 32 saddles came out over 4 kJ/mol lower. The largest fall in a barrier was 41 kJ/mol (13%). The reaction enthalpies moved by a mean of 0.1 kJ/mol (0.04%). That leaves out 1 whose repeat hadn't ended.", "products_less_reactants": {"enthalpy_at_298_K_kJ_per_mol": {"ωB97M-V": 140.3, "PBE0-D3(BJ)": 152.7, "r²SCAN-D4": 149.5, "ωB97M(2)": 142.3, "CCSD(T)": 138.0}, "agreement": "The 5 values agree on its sign. They span 15 kJ/mol, or 10% of ωB97M-V's.", "its_parts_kJ_per_mol": {"ωB97M-V electronic energy": 156.3, "spin–orbit shift": 0.0, "PBE0-D3(BJ) zero-point energy": -22.5, "heating to 298 K": 6.4}, "PBE0-D3(BJ)_entropy_at_298_K_J_per_mol_K": 150, "ωB97M-V_Gibbs_energy_at_1_bar_kJ_per_mol": {"298 K": 96, "500 K": 65, "700 K": 35}, "D3(BJ)_dispersion's_part_of_PBE0's_value_kJ_per_mol": 6.2}, "the_broken_bond_in_PBE0-D3(BJ)": {"ligand": "NH2Me", "distances_Å": {"B–N": 1.624}, "bond_order": 0.74, "relaxed_force_constant_N_per_m": 212, "ligand's_intrinsic_charge_e": 0.46, "ligand's_Bader_charge_e": 0.07, "electronic_energy_to_part_the_unrelaxed_fragments_kJ_per_mol": 229, "their_relaxation_afterwards_kJ_per_mol": {"the rest": -59, "the ligand": -2}}, "ceilings_on_the_rate": {"method": "A rough ceiling, as no path was searched: the equilibrium constant, times the rate at which the two products would rejoin if every collision of hard spheres 5 Å across did so, and at most kT/h. A barrier to rejoining, a change of spin or the need to line up makes the real rate lower, perhaps by powers of ten. It's the forward rate alone, in the high-pressure limit, so a small molecule at a reactor's pressure can be far slower, and a surface far faster. The rates aren't checked against measurements, and an error of 10 kJ/mol changes one 8-fold at 300 °C. The methods share their entropies, whose error can be tenfold too, and isn't in the spread.", "200 °C": {"log10_of_the_rate_per_s": {"ωB97M-V": 2.5, "PBE0-D3(BJ)": 1.1, "r²SCAN-D4": 1.4, "ωB97M(2)": 2.2, "CCSD(T)": 2.7}, "spread_across_methods_in_powers_of_ten": 1.6, "in_ωB97M-V": {"set_by": "the products' parting", "ΔH_kJ_per_mol": 141, "log10_of_the_prefactor_of_exp(−ΔH/RT)_per_s": 18.0}}, "300 °C": {"log10_of_the_rate_per_s": {"ωB97M-V": 5.1, "PBE0-D3(BJ)": 4.0, "r²SCAN-D4": 4.3, "ωB97M(2)": 4.9, "CCSD(T)": 5.3}, "spread_across_methods_in_powers_of_ten": 1.3, "in_ωB97M-V": {"set_by": "the products' parting", "ΔH_kJ_per_mol": 141, "log10_of_the_prefactor_of_exp(−ΔH/RT)_per_s": 17.9}}, "400 °C": {"log10_of_the_rate_per_s": {"ωB97M-V": 7.0, "PBE0-D3(BJ)": 6.0, "r²SCAN-D4": 6.3, "ωB97M(2)": 6.8, "CCSD(T)": 7.2}, "spread_across_methods_in_powers_of_ten": 1.1, "in_ωB97M-V": {"set_by": "the products' parting", "ΔH_kJ_per_mol": 140, "log10_of_the_prefactor_of_exp(−ΔH/RT)_per_s": 17.9}}}, "species": [{"species": "BH3(NH2Me)", "name": "trihydrido(methylamine)boron", "formula": "CH8BN", "spin": "singlet", "starts_relaxed": {"by the learned potential": 32, "by DFT, until clearly higher": 1}, "in_PBE0-D3(BJ)": {"bonds_to_the_centre": [{"ligand": "H", "count": 3, "distances_Å": {"B–H": 1.213}, "bond_order": 0.98, "relaxed_force_constant_N_per_m": 328, "ligand's_intrinsic_charge_e": -0.02}, {"ligand": "NH2Me", "count": 1, "distances_Å": {"B–N": 1.624}, "bond_order": 0.74, "relaxed_force_constant_N_per_m": 212, "ligand's_intrinsic_charge_e": 0.46}], "angles_degrees": {"H–B–H": [113], "H–B–N": [105, 106]}, "centre's_charge_e": {"intrinsic": -0.41, "Bader": 1.84}, "dipole_moment_D": 5.27, "highest_filled_level_eV": -7.75, "orbital_gap_eV": 7.12, "zero_point_energy_kJ_per_mol": 259.7, "entropy_at_298_K_J_per_mol_K": 279, "strongest_harmonic_infrared_bands_[cm⁻¹,km/mol]": [[1140, 69], [1179, 35], [1189, 53], [2425, 59], [2485, 472]], "atoms_Å": "B 0.000 0.000 0.000; H -1.150 -0.337 0.191; H 0.789 -0.557 0.733; H 0.321 -0.045 -1.169; C -0.835 2.427 -0.382; N 0.063 1.572 0.405; H -0.766 3.474 -0.082; H -0.572 2.320 -1.431; H -1.852 2.066 -0.246; H -0.159 1.653 1.392; H 1.021 1.888 0.301"}}, {"species": "BH3", "name": "borane", "formula": "H3B", "spin": "singlet", "starts_relaxed": {"by the learned potential": 16, "by DFT, until clearly higher": 3}, "in_PBE0-D3(BJ)": {"bonds_to_the_centre": [{"ligand": "H", "count": 3, "distances_Å": {"B–H": 1.193}, "bond_order": 1.0, "relaxed_force_constant_N_per_m": 381, "ligand's_intrinsic_charge_e": 0.03}], "angles_degrees": {"H–B–H": [120]}, "centre's_charge_e": {"intrinsic": -0.08, "Bader": 1.89}, "dipole_moment_D": 0.0, "highest_filled_level_eV": -9.92, "orbital_gap_eV": 7.94, "zero_point_energy_kJ_per_mol": 68.6, "entropy_at_298_K_J_per_mol_K": 188, "strongest_harmonic_infrared_bands_[cm⁻¹,km/mol]": [[1148, 78], [1192, 23], [2695, 246]], "atoms_Å": "B 0.000 0.000 0.000; H 0.316 -0.720 -0.897; H -0.012 1.182 -0.160; H -0.305 -0.462 1.056"}}, {"species": "MeNH2", "name": "methylamine", "formula": "CH5N", "smiles": "CN", "spin": "singlet"}], "run_times": ["search over shapes, conformers and spins, with the learned potential OrbMol-v2, 3 runs (4 to 11 atoms): 12 to 34 s each on 4 vCPUs (AMD EPYC, Intel Xeon).", "PBE0-D3(BJ) relaxations and vibrations, in the DFT code, 3 runs (4 to 11 atoms): 7 to 48 s each on 4 vCPUs (AMD EPYC).", "single points in four functionals, with PBE0's charges and bond orders, in the DFT code, 3 runs (4 to 11 atoms): 11 to 54 s each on 4 vCPUs (AMD EPYC).", "CCSD(T) in a triple-zeta basis, and MP2 in a quadruple-zeta one, in the DFT code (11 atoms): 22 s on 8 vCPUs (AMD EPYC).", "CCSD(T) in a triple-zeta basis, and MP2 in a quadruple-zeta one, in the DFT code, 2 runs (4 to 7 atoms): 3 to 5 s each on 4 vCPUs (AMD EPYC).", "PBE0-D3(BJ) single points of the two unrelaxed fragments, in the DFT code (4 atoms): 7 s on 4 vCPUs (AMD EPYC)."]}